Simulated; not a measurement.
{"step": "RhCl3* + Si* → RhCl2* + SiCl*", "face": "Rh(111)", "about": "Part of a network of reactions for the thermal atomic layer deposition of Rh on itself. The slab was cut from the crystal at rev-vdW-DF2's lattice (a = 3.811 Å), and is 6.6 Å thick, with its lowest 50% of atoms held. In rev-vdW-DF2's tests of this slab with Cl, CO and an adatom, a finer k-mesh than the energies' moved an energy of adsorption by up to 0.01 eV (0.6%), a wider cell (where the site was the same) by 0.04 eV (2.1%), and more held layers by 0.06 eV (3.0%), where the percentages are of those energies' mean size. The clean slab has no moment in rev-vdW-DF2, but r²SCAN+rVV10 has a magnetic state that is 3 meV an atom lower, which isn't used.", "method": "Plane-wave PAW DFT in our DFT code. rev-vdW-DF2 made the structures and vibrations, from starts that learned potentials proposed, and r²SCAN+rVV10, optB88-vdW and RPBE are single points on those structures. optB88-vdW is close kin to rev-vdW-DF2, so their agreement shows little, and RPBE has no dispersion, so it binds large fragments too weakly. A star marks what is adsorbed. Each fragment is alone in its cell on a clean face, where a film that grows is crowded and rough. Energies are electronic, with no zero-point energy unless they say so. The slab is Rh64, with its lowest 32 atoms held, in a cell of 1.01 nm² by 25 Å, with a dipole correction. Its k-mesh is 2×2 shifted for structures and 3×3 shifted for energies, which are extrapolated from a Gaussian smearing of 0.2 eV. Each energy had a search for lower electronic states. rev-vdW-DF2's also tested for a magnet, and the other methods have spin only where it found one. Wavenumbers are with the slab held still, so by the reduced mass the stretch of a bond to one of its atoms is too low, by up to about half where that atom is much the lighter. Reactants and products are each at their lowest found, and apart, from runs that aren't among those timed here. For a metal complex that any cycle doses, a whole silane, H2, O2, O3 and N2O, that is only among the forms in which it lands from the gas. Atoms count as bonded within 1.22 times the sum of their covalent radii plus 0.1 Å, and hollows of different stacking aren't told apart.", "search": "The learned potential PET-MAD began 18 scans and 40 guesses with the bonds half made, and refined the lowest, which it also tried at 24 other places. Another learned potential climbed from 32 copies of the lowest tops. DFT tried 3 of the lowest paths, and a lower one may exist. Moves between sites and conformers are taken to be faster than the step. One calculator jumped between all these structures, which is the likely cause of any warning on its trajectory's energy.", "known_errors": ["Against 15 barriers of small molecules on Ru, Rh, Ir and NiAl, derived from measurements (three are those of functionals that match molecular beams, one of them RPBE), the mean absolute error was 0.41 eV (46% of the mean size) in rev-vdW-DF2, 0.50 (55%) in r²SCAN+rVV10, 0.35 (39%) in optB88-vdW and 0.16 (18%) in RPBE. On average rev-vdW-DF2 put the 7 from the gas 0.56 eV (77%) too low, the 5 splittings on the surface 0.29 eV (31%) too low and the 3 recombinations 0.28 eV (22%) too high. In rev-vdW-DF2, 29 differences between them of over 0.2 eV (0.87 on average) were 58% off, and 86% had the right sign. So rev-vdW-DF2 missed our pass mark (0.2 eV and 25%, with differences under 50% off and 85% right in sign). RPBE met it. Trends between faces are barely tested. No measured case had a halogen, a precursor or a large ligand, or was on Mo or a silicide.", "In all 26 whole reactions that were checked against tabulated enthalpies (of metal halides, carbonyls and RuO₄), all four methods put the way from the gaseous precursor to the film too far uphill, by a mean 1.6 to 1.9 eV a molecule (47% to 57% of the mean size). Their spread doesn't show this error, and how it's shared among the steps is unknown.", "A random 162 steps were searched again on PET-MAD alone, about three times as hard and from another seed. In rev-vdW-DF2 its top was over 0.1 eV lower (about 14% of a typical barrier) in 24, and that much higher in 11. Only 10 of the lower ones were converged saddles that lead to the products, and those were at most 0.5 eV lower.", "As a test of the program alone, VASP made r²SCAN+rVV10 single points on the same structures for 1099 steps of smaller fragments without spin. Its barriers differed from our DFT code's by a mean 0.004 eV (0.6% of their mean size), and by at most 0.03."], "outcome": "The top is a saddle that was converged on DFT's forces, with a negative curvature along its mode. DFT relaxations from its two sides gave the structures before and after it. Those could stop at 0.05 eV/Å, so either may be a shelf and no true minimum.", "top_above_the_reactants_eV": {"rev-vdW-DF2": 0.2, "r²SCAN+rVV10": 0.26, "optB88-vdW": 0.21, "RPBE": -0.1, "range": "0.36 eV, 187% of their mean size (0.06 eV without RPBE)"}, "reaction_energy_eV": {"rev-vdW-DF2": -0.38, "r²SCAN+rVV10": -0.41, "optB88-vdW": -0.36, "RPBE": -0.75, "range": "0.39 eV, 82% of their mean size (0.05 eV without RPBE)", "signs": "agree"}, "rates": {"about": "By transition-state theory, at kT/h over the highest in free energy of the top and the two sides, with no tunnelling, diffusion or count of equivalent paths. Where two fragments meet, a constant is per site, and is to be multiplied by both coverages. The adsorbate's atoms vibrate harmonically on a rigid slab, with imaginary modes and those under 50 cm⁻¹ raised to that, which understates the entropy of what is loosely bound.", "°C": [200, 300, 400], "forward": {"rev-vdW-DF2_zero_point_change_to_the_top_eV": 0.01, "rev-vdW-DF2_prefactor_over_the_top_at_300_°C_per_s": "8.9e+11", "log10_rate_constant_per_s": {"rev-vdW-DF2": [9.7, 10.1, 10.4], "r²SCAN+rVV10": [9.1, 9.6, 9.9], "optB88-vdW": [9.6, 10.0, 10.3], "RPBE": [13.0, 12.8, 12.6], "range": [3.9, 3.2, 2.7], "range_without_RPBE": [0.6, 0.5, 0.5]}}, "backward": {"rev-vdW-DF2_zero_point_change_to_the_top_eV": -0.01, "rev-vdW-DF2_prefactor_over_the_top_at_300_°C_per_s": "1.2e+12", "log10_rate_constant_per_s": {"rev-vdW-DF2": [6.0, 7.1, 7.8], "r²SCAN+rVV10": [5.0, 6.3, 7.1], "optB88-vdW": [6.1, 7.1, 7.9], "RPBE": [5.2, 6.4, 7.3], "range": [1.1, 0.8, 0.8], "range_without_RPBE": [1.1, 0.8, 0.8]}}}, "in_rev-vdW-DF2": {"apart": {"RhCl3*": "Rh to 3 Rh; Cl to 1 Rh (×3)", "Si*": "Si to 3 Rh", "RhCl2*": "Rh to 3 Rh; Cl to 2 Rh; Cl to 1 Rh", "SiCl*": "Si to 3 Rh"}, "along_the_path": {"before": {"eV_against_the_top_on_the_structures_mesh": -0.11, "parting_Rh1–Cl3_Å": 2.28, "forming_Cl3–Si5_Å": 3.88, "bonded": "Rh to 3 Rh; Cl to 1 Rh (×2); Si to 3 Rh"}, "top": {"eV_against_the_top_on_the_structures_mesh": 0.0, "parting_Rh1–Cl3_Å": 2.33, "forming_Cl3–Si5_Å": 3.02, "bonded": "Rh to 3 Rh; Cl to 1 Rh (×2); Si to 3 Rh"}, "after": {"eV_against_the_top_on_the_structures_mesh": -0.72, "parting_Rh1–Cl3_Å": 3.32, "forming_Cl3–Si5_Å": 2.08, "bonded": "Rh to 3 Rh; Cl to 1 Rh (×2); Si to 3 Rh"}}, "at_the_top": {"bonds_to_the_slab_Å": {"Rh1–Rh(s)": [2.62, 2.83, 3.01], "Cl2–Rh(s)": [2.35], "Cl4–Rh(s)": [2.34], "Si5–Rh(s)": [2.33, 2.35, 2.36]}, "own_bonds_Å": {"Rh1–Cl2": 2.36, "Rh1–Cl3": 2.33, "Rh1–Cl4": 2.35, "Rh1–Si5": 2.35}, "bader_charge_e": 0.14, "bader_charges_e": {"Rh1": 0.24, "Cl2": -0.36, "Cl3": -0.41, "Cl4": -0.34, "Si5": 1.01}, "work_function_eV": {"clean": 5.43, "with_it": 6.05}, "d_band_centre_of_the_bonded_atoms_when_clean_eV": -1.77, "largest_move_of_a_slab_atom_Å": 0.12, "wavenumbers_cm-1": "74i 31 53 64 93 108 142 210 219 243 252 268 288 306 345", "structure_Å": "Rh1 0.00 0.00 2.32; Cl2 2.27 -0.66 2.40; Cl3 -0.45 -0.87 4.44; Cl4 -2.00 1.22 2.36; Si5 -0.76 -2.14 1.72; Rh(s) -0.86 -0.62 -0.07; Rh(s) 0.51 1.63 0.07; Rh(s) 1.89 -0.69 0.08; Rh(s) -2.21 1.66 0.07; Rh(s) 0.56 -3.07 0.05; Rh(s) -2.23 -3.04 0.12"}}, "notes": ["In RPBE the top lies below the reactants or the products, so the barrier is only the rise to the higher of those."], "run_times": ["a search for a fragment's poses with the learned potential PET-MAD (68 atoms): 788 s on 16 vCPUs (AMD EPYC).", "a search for a step's saddles with the learned potential PET-MAD (69 atoms): 886 s on 16 vCPUs (AMD EPYC).", "rev-vdW-DF2 search for a saddle and its ends in our DFT code, with the learned potential PET-MAD choosing the steps, 2 runs (69 atoms): 396 to 2,118 s each on 16 vCPUs (AMD EPYC, Intel Xeon).", "rev-vdW-DF2 relaxation of a slab in our DFT code (64 atoms): 27 s on 16 vCPUs (AMD EPYC).", "rev-vdW-DF2 single point on a slab in our DFT code, with a search for lower electronic states, 3 runs (64 to 69 atoms): 18 to 735 s each on 16 vCPUs (AMD EPYC, Intel Xeon).", "r²SCAN+rVV10 single point on a slab in our DFT code, with a search for lower electronic states, 2 runs (64 to 69 atoms): 101 to 201 s each on 16 vCPUs (AMD EPYC, Intel Xeon).", "optB88-vdW single point on a slab in our DFT code, with a search for lower electronic states, 2 runs (64 to 69 atoms): 40 to 89 s each on 16 vCPUs (AMD EPYC, Intel Xeon).", "RPBE single point on a slab in our DFT code, with a search for lower electronic states, 2 runs (64 to 69 atoms): 29 to 42 s each on 16 vCPUs (AMD EPYC).", "searches for saddles and their ends with a learned potential, and not DFT (69 atoms): 15 s on one shared H100.", "rev-vdW-DF2 force constants of an adsorbate by finite differences in our DFT code (69 atoms): 416 s on 16 vCPUs (Intel Xeon)."]}